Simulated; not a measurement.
{"formula": "AgZn4Al7", "space_group": "P-3m1", "property": "Bader charges", "method": {"name": "r²SCAN, with Bader's analysis of the density", "program": "our DFT code", "known_error": "In our tests on over 100 crystals, our DFT code's and VASP's mean charges of an element differed by 0.01 e in the median, and by about 0.3 e at most, in perchlorates, where our DFT code's match a calculation with all the electrons."}, "notes": ["Sites are numbered by element in the order of the structure's list, and are given only where an element's atoms differ by 0.05 e or more.", "A Bader charge is not an oxidation state: in a salt it's usually smaller, and in an alloy it also counts how the atoms share the space.", "Our own script averages the atoms' charges, and gives any maximum of the density on a bond between two like atoms of a non-metal or metalloid to those atoms.", "Electrons between the atoms, as in an electride, count as an atom's unless the density has a maximum there."], "values": {"mean_charges_e": {"Ag": -0.65, "Zn": -0.46, "Al": 0.36}, "charges_of_unlike_sites_e": {"Al1": 0.45, "Al2": 0.22, "Al3": 0.23, "Al4": 0.58}, "mean_basin_volumes_Å3": {"Ag": 18.9, "Zn": 16.9, "Al": 14.4}}, "structure": {"cell": {"a": 2.853, "c": 26.601}, "sites": [["Ag", "1a", 0, 0, 0], ["Zn", "2d", "1/3", "2/3", 0.1669], ["Zn", "2d", "1/3", "2/3", 0.4171], ["Al", "1b", 0, 0, 0.5], ["Al", "2c", 0, 0, 0.2493], ["Al", "2d", "1/3", "2/3", 0.6656], ["Al", "2d", "1/3", "2/3", 0.9151]], "relaxed_in": "r²SCAN", "starting_structure": "a calculated one from the Alexandria database"}, "ground_state": {"method": "r²SCAN", "program": "our DFT code", "energy_above_hull_meV_per_atom": 37, "magnetic_order": "none"}, "run_times": {"this_property": ["Our DFT code, r²SCAN single point with Bader charges (12 atoms, 578 k-points): 28 s on 4 vCPUs (AMD EPYC)."]}}